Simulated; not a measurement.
{"formula": "UCr6P4", "space_group": "P-6m2", "property": "magnetic ground state among collinear orders", "method": {"name": "r²SCAN", "program": "dft", "known_error": "On compounds of Ce, Yb and the actinides in our tests, it told rightly whether a magnet has a net moment or is an antiferromagnet in 29 of 41, and gave moments to 30 of 43 that have no magnetic order."}, "notes": ["The moments are spins alone, and a site's is that within a sphere whose radius is about 0.4 of its atom's shortest bond.", "A label such as Cr1 counts that element's sites, in the structure's order.", "The values with spin–orbit coupling rest on a further run, with no atom moved and the spins started along c. All the others leave it out.", "r²SCAN puts the magnetic metals Cr, Fe and Co too low in energy beside many of their compounds, so one that has been made can seem unstable, most of all where that element is among its competing phases.", "A partly filled 5f shell has several states in r²SCAN, and a calculation can end in one that is up to 0.1 eV per atom above the lowest, with another gap and another ranking of the magnetic orders. In our tests, r²SCAN's volumes for metals with moments on uranium ran from 4% too small to 7% too large.", "The moments on uranium are the spins alone, without the orbital moment, which opposes the spin and is usually as large or larger. The real moments on uranium, and their order, may be quite different, and in many such metals they vanish.", "DFT can miss strong correlation in the 5f bands of uranium, so the real states at the Fermi level may be quite different.", "r²SCAN can give a metal moments that are too large, or that the real one lacks, and can choose the wrong order."], "caution": "Some of these results are doubtful; see the notes after them.", "structure": {"cell": {"a": 7.05, "c": 3.556}, "sites": [["U", "1a", 0, 0, 0], ["Cr", "3j", 0.5364, 0.4636, 0], ["Cr", "3k", 0.2042, 0.7958, 0.5], ["P", "1c", "1/3", "2/3", 0], ["P", "3k", 0.8149, 0.1851, 0.5]], "relaxed_in": "r²SCAN", "starting_structure": "a calculated one from the Materials Project"}, "values": {"magnetic_order": "antiferromagnetic", "kind_of_order_is_decided_in_this_method": true, "net_moment_μB_per_formula_unit": 0.0, "site_moments_μB": {"U": [2.05, -2.05], "Cr1": [2.44, -2.44, 2.4, -2.4], "Cr2": [2.27, -2.27, 1.53, -1.53], "P2": [0.06, -0.06, 0.01, -0.01]}, "with_spin_orbit": {"sizes_of_spin_moments_μB": {"U": 1.89, "Cr": {"from": 1.51, "to": 2.44}}}, "without_it_on_the_same_k_points": {"sizes_of_spin_moments_μB": {"U": 2.06, "Cr": {"from": 1.53, "to": 2.45}}}, "list_of_orders": [{"order": "the ground state's order (spins opposed in 2/3 of the Cr2–Cr2 pairs at 2.73 Å, 2/3 of the Cr1–Cr1 pairs at 2.75 Å, 2/3 of the Cr1–Cr2 pairs at 2.81 Å and all of the Cr2–U pairs at 3.06 Å)", "energy_meV_per_magnetic_atom": -69}, {"order": "spins opposed in none of the Cr2–Cr2 pairs at 2.73 Å, none of the Cr1–Cr1 pairs at 2.75 Å, all of the Cr1–Cr2 pairs at 2.81 Å and all of the Cr2–U pairs at 3.06 Å", "energy_meV_per_magnetic_atom": -46}, {"order": "spins opposed in 2/3 of the Cr2–Cr2 pairs at 2.73 Å, 2/3 of the Cr1–Cr1 pairs at 2.75 Å, 1/3 of the Cr1–Cr2 pairs at 2.81 Å and 2/3 of the Cr2–U pairs at 3.06 Å", "energy_meV_per_magnetic_atom": -41}, {"order": "Cr opposed to U (spins opposed in none of the Cr2–Cr2 pairs at 2.73 Å, none of the Cr1–Cr1 pairs at 2.75 Å, none of the Cr1–Cr2 pairs at 2.81 Å and all of the Cr2–U pairs at 3.06 Å)", "energy_meV_per_magnetic_atom": 0}]}, "ground_state": {"method": "r²SCAN", "program": "dft", "energy_above_hull_meV_per_atom": 23}, "notes_on_the_results": {"notes": ["By their coarse meshes of k-points, the list's energies can be several meV off.", "Spins are opposed in 2/3 of the Cr2–Cr2 pairs at 2.73 Å and in 2/3 of the Cr1–Cr1 pairs at 2.75 Å. The spins form alternating (100) layers, 1.5 to 2.4 Å apart.", "This is the lowest state found from 39 collinear starts. The list's distances and energies, per U or Cr atom, are from rougher runs with fewer k-points, on one structure close to the final one. With the two compared states relaxed and with the full k-points, this state lies 57 meV per U or Cr atom below the state that parallel spins led to. Some spins of a parallel start turned over by themselves, so there is no relaxed parallel state to compare with. The list leaves out further states, from −26 up.", "In its magnetic order, a distortion shifts atoms by up to 0.06 Å, which is averaged out in the structure that is given."]}}